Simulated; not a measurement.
{"formula": "BaAg2ZrS4", "space_group": "I222", "property": "lattice thermal conductivity", "of": {"temperature_K": 600}, "method": {"name": "the phonons' Boltzmann equation with three-phonon, four-phonon and isotope scattering, and wave-like tunnelling between branches, on forces from r²SCAN+rVV10", "program": "The DFT code, phono3py 4.13 and FourPhonon 1.3, with our own scripts for the force constants", "known_error": "In our tests near 300 K, some in PBEsol, crystals that were too anharmonic for this method or had imaginary modes came out at 0.3 to 4 times the measured value."}, "notes": ["The crystal is taken as perfectly ordered, and any mixing of its elements on one kind of site, as in a solid solution, would usually lower the conductivity, and greatly if their masses differ widely.", "Wavevectors q are in the reciprocal axes of the conventional cell.", "The remaining notes are on the crystal's structure and ground state.", "r²SCAN+rVV10 puts Cu's and Ag's filled d levels too high, so such a compound's gap is typically 0.6 to 1.1 eV too narrow, and can close."], "caution": "Some of these results are doubtful; see the notes after them.", "values": {"conductivity_W_per_m_K": null}, "structure": {"cell": {"a": 6.613, "b": 7.245, "c": 8.259}, "sites": [["Ag", "4i", 0, 0, 0.3257], ["Ba", "2b", 0.5, 0, 0], ["Zr", "2d", 0, 0.5, 0], ["S", "8k", 0.1997, 0.3009, 0.1729]], "relaxed_in": "r²SCAN+rVV10", "starting_structure": "a calculated one from the Alexandria database"}, "ground_state": {"method": "r²SCAN+rVV10", "program": "dft", "energy_above_hull_meV_per_atom": 71, "magnetic_order": "none"}, "notes_on_the_results": {"notes": ["The conductivity isn't settled, since in displacements as large as thermal motion's at 600 K the cubic forces are 30.3% of the harmonic ones, and we trust force constants of the lattice at rest only up to 30%. The fitted force constants give no imaginary phonon.", "Its phonons' widths are on average 17.8% of their frequencies, counting none as over 100%, where we trust this perturbation theory only up to 8%. Without four-phonon scattering, whose calculated rates are unsure once they are so high, the mean width would be 8.8%. The solution itself came to 0.42 W/(m K), as a mean over directions. That and the figures below may be far off, and count as no values. In our tests, crystals that were too anharmonic mostly came out at 0.4 to 0.9 times their measured conductivities, but CuI at 4 times. The force constants were fitted to the forces in 178 randomly displaced supercells, with Born charges found by perturbation theory with r²SCAN.", "By direction, the solution came to 0.45 W/(m K) along a, 0.41 along b and 0.39 along c.", "The heat capacity is 1.64 MJ/(m³ K). In displacements as large as classical thermal motion's, the cubic forces are 30% of the harmonic ones. The strongest bonds set that figure, which says little of a loosely held atom. Over all the modes, most of which carry little heat, the phonons' widths are on average 17.8% of their frequencies, and would be 8.8% without four-phonon scattering. Four-phonon collisions make 35% of the scattering of those that carry the heat.", "Half of the heat is carried by phonons below 28 cm⁻¹, and nine tenths below 222, in a spectrum that reaches 388 and whose widest gap runs from 287 to 350. Half is carried by free paths of over 2.9 nm, in modes that hold 0.97% of the heat capacity. Half is carried by phonons that are faster than 1.5 km/s, and half by those that live longer than 1.9 ps. These medians follow whichever modes still carry the heat, so more scattering can raise them.", "By frequency, in steps of 50 cm⁻¹ from zero, the shares of the heat are 63, 17, 4, 3, 5, 2, 0 and 6%. By branch, counted from the lowest at each wavevector, the first 6 carry 22, 25, 15, 2, 3 and 3%, and the other 18 together 30%.", "These are the 8 modes with the largest shares of the heat on this mesh of 1,134 wavevectors, each with its number of equivalent wavevectors, its frequency, speed and lifetime, and their joint share: branch 3 at q = (1/9, 0, 0), ×2, 23 cm⁻¹, 3.9 km/s, 6.8 ps, 3.4%; branch 2 at q = (1/9, 1/9, 1/7), ×8, 18 cm⁻¹, 1.8 km/s, 8.3 ps, 2.7%; branch 2 at q = (1/9, 0, 1/7), ×4, 16 cm⁻¹, 1.9 km/s, 13 ps, 2.6%; branch 2 at q = (0, 1/9, 1/7), ×4, 14 cm⁻¹, 1.8 km/s, 12 ps, 2.3%; branch 1 at q = (1/9, 1/9, 0), ×4, 11 cm⁻¹, 1.6 km/s, 16 ps, 2.2%; branch 3 at q = (1/9, 1/9, 0), ×4, 28 cm⁻¹, 3.6 km/s, 2.9 ps, 2.0%; branch 3 at q = (0, 1/9, 0), ×2, 18 cm⁻¹, 3.4 km/s, 5.7 ps, 1.9%; branch 2 at q = (0, 0, 1/7), ×2, 8 cm⁻¹, 1.4 km/s, 26 ps, 1.9%. The modes nearest Γ also stand for the longer waves that the mesh misses, so their shares, and those of the lowest frequencies, depend on the mesh. The four-phonon rates are sampled at random, so the lifetime and share of a mode that is scattered mostly that way can be far off.", "It would be 33% higher without four-phonon scattering, the same with one isotope of each element, and the same by relaxation times. Tunnelling between modes gives 50% of it, or 0.21 W/(m K), which is left out of the shares of the heat above. Our own correction for the longest sound waves, which phono3py's mesh samples poorly, gives 6% of the conductivity. In grains of 100 nm, whose walls scatter every phonon, it is 0.40 W/(m K), or 95% as much. That includes 0.21 W/(m K) of tunnelling, which was calculated again with the walls' scattering added to the modes' widths. Of the heat in those grains, tunnelling aside, half is carried below 31 cm⁻¹ and nine tenths below 230, and the lowest three branches carry 59%. With tunnelling, the conductivity within such a grain is 0.44 W/(m K) along a, 0.39 along b and 0.37 along c. Tunnelling isn't calculated again for the mean values without four-phonon scattering and with one isotope of each element, but is held at 0.21 W/(m K).", "By the fitted force constants, the lowest optical mode at Γ is 46 cm⁻¹, with 56% of its kinetic energy on Ag and 37% on Ba; and the lowest mode of the waves that double the cell, at the zone-boundary point q = (0, 0, 1), is 27 cm⁻¹, with 88% of its kinetic energy on Ag. Under 40 cm⁻¹ the fit can be off by tens of cm⁻¹, and can hide a weak instability. A mode can be low because its atoms are heavy, so these shares needn't show which atom is held most loosely.", "At 600 K its phonons are strongly damped. Heat then also shifts their frequencies, which is left out, and can change the value by a third or more.", "A separate calculation of its harmonic spectrum, by frozen waves, found no imaginary mode at its own wavevectors."]}, "run_times": {"this_property": ["Drawing of randomly displaced supercells: 1 s on 4 vCPUs (Intel Xeon).", "r²SCAN+rVV10 single point, 140 runs: from 8 s (32 atoms, 9 k-points) to 20 s (40 atoms, 16 k-points) on 16 vCPUs (AMD EPYC), summing to 26 min.", "r²SCAN+rVV10 single point, 42 runs (24 atoms): from 15 s (9 k-points) to 23 s (12 k-points) on 4 vCPUs (AMD EPYC), summing to 13 min.", "r²SCAN DFPT permittivity and Born charges with their ground state (8 atoms, 5×5×5 k-mesh, further k-points of its own for the field's response): 27 s on 16 vCPUs (AMD EPYC).", "phono3py and FourPhonon, phonon Boltzmann transport with three-phonon scattering and randomly sampled four-phonon processes, after a fit of force constants to given forces (8 atoms, 1,134 three-phonon q-points): 4.2 min on 16 vCPUs (AMD EPYC).", "Together these used 8.9 vCPU-hours."]}}